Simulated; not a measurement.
{"formula": "SrCo2Ga2B", "space_group": "P4/mmm", "property": "altermagnetism and spin splitting", "method": {"name": "r²SCAN", "program": "dft", "known_error": "Its classing of a given order agreed with a second analysis for all 137 antiferromagnets in our tests, so it is as sure as the calculated order and structure."}, "notes": ["The remaining notes are on the crystal's structure and ground state.", "r²SCAN puts the magnetic metals Cr, Fe and Co too low in energy beside many of their compounds, so one that has been made can seem unstable, most of all where that element is among its competing phases.", "r²SCAN can give a metal moments that are too large, or that the real one lacks, and can choose the wrong order."], "values": {"is_altermagnet": false, "largest_spin_moment_within_a_sphere_μB": 0.72, "best_other_order_less_best_altermagnet_meV_per_magnetic_atom": -80}, "structure": {"cell": {"a": 3.964, "c": 5.797}, "sites": [["Sr", "1a", 0, 0, 0], ["Co", "2e", 0, 0.5, 0.5], ["Ga", "2h", 0.5, 0.5, 0.2531], ["B", "1b", 0, 0, 0.5]], "relaxed_in": "r²SCAN", "starting_structure": "a calculated one from the Alexandria database"}, "ground_state": {"method": "r²SCAN", "program": "dft", "energy_above_hull_meV_per_atom": 116, "magnetic_order": "antiferromagnetic"}, "notes_on_the_results": {"notes": ["In the calculated order, spins are parallel out to 5.61 Å, and opposed in all of the Co–Co pairs at 5.80 Å and in none at 6.27 Å. The real crystal's pattern can be another.", "It isn't an altermagnet, since a translation takes one spin's atoms to the other's, which makes the two spins' bands the same at every k-point. Of the orders that were searched, the best altermagnet lies 80 meV per Co higher. That compares the best order of each sort on the structure and k-points of the search's rougher runs, and so leaves out what each gains by relaxing."]}}